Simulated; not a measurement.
{"formula": "HfNbB4", "space_group": "Immm", "property": "electric field gradients and quadrupole couplings", "method": {"name": "r²SCAN", "program": "dft", "known_error": "In our tests on 74 crystals, 83 quadrupole couplings of various elements lay typically 10% from the measured ones, and within 25% four times in five, though small ones can be far off."}, "notes": ["The gradients are for atoms at rest. Vzz is the tensor's principal value of largest size. A coupling is the size of eQVzz/h, for the isotope's tabulated quadrupole moment Q (Stone, IAEA, INDC(NDS)-0833, 2021).", "Spin–orbit coupling is left out, which can move the gradients at and beside Hf. In our tests it moved some heavy elements' by next to nothing, and Bi's in Bi₂Se₃ by over half."], "caution": "Some of these results are doubtful; see the notes after them.", "structure": {"cell": {"a": 3.123, "b": 5.393, "c": 6.796}, "sites": [["Hf", "2a", 0, 0, 0], ["Nb", "2c", 0.5, 0.5, 0], ["B", "8l", 0, 0.3337, 0.2499]], "relaxed_in": "r²SCAN", "starting_structure": "a calculated one from the Materials Project"}, "values": {"sites": {"Hf": {"Vzz_1e21_V_per_m2": 10.4, "asymmetry": 0.04, "isotope": "177Hf", "quadrupole_coupling_size_MHz": 845, "highest_NQR_line_MHz": 181}, "Nb": {"Vzz_1e21_V_per_m2": 4.26, "asymmetry": 0.18, "isotope": "93Nb", "quadrupole_coupling_size_MHz": 32.9, "highest_NQR_line_MHz": 5.48}, "B": {"Vzz_1e21_V_per_m2": 0.19, "asymmetry": 0.94, "Vzz_axis": "at 56° to its shortest bond (to B)", "isotope": "11B", "quadrupole_coupling_size_MHz": 0.184, "highest_NQR_line_MHz": 0.105}}}, "ground_state": {"method": "r²SCAN", "program": "dft", "energy_above_hull_meV_per_atom": 0, "magnetic_order": "none"}, "notes_on_the_results": {"notes": ["By Löwdin's projections, B's p orbital along the axis of Vzz holds 0.88 electrons, and the two across it 0.86 each on average. These counts move charge from anions to cations, so they compare only between sites with like neighbours, and to about 0.03 electron. In our tests an imbalance of under 0.2 electron followed the gradient poorly.", "At Hf and Nb, a coarser mesh of k-points may change the gradient by up to a quarter, or by 0.04 × 10²¹ V/m² where it is small.", "Where the asymmetry is near 1, Vzz's sign and axis say little."]}, "run_times": {"this_property": ["r²SCAN single point with electric field gradients (6 atoms, 6,912 k-points): 13 s on 16 vCPUs (AMD EPYC).", "r²SCAN single point with electric field gradients (6 atoms, 3,200 k-points): 14 s on 4 vCPUs (AMD EPYC).", "r²SCAN single point (6 atoms, 1,728 k-points): 11 s on 4 vCPUs (AMD EPYC).", "Together these used 5.1 vCPU-minutes."]}}